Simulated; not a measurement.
{"formula": "CsNH2SO3", "space_group": "Pnma", "property": "elastic stiffness", "method": {"name": "r²SCAN, from the stresses under small strains with the atoms relaxed, at 0 K", "program": "dft", "known_error": "In our tests of r²SCAN on semiconductors and insulators without moments, the bulk modulus was typically 6% from the measured one (167 crystals), and the shear modulus 4%, mostly too high (57)."}, "notes": ["The remaining notes are on the crystal's structure and ground state.", "A real form can lie above another if it is made at high pressure or temperature. DFT can also misrank two forms, as r²SCAN puts rutile above anatase, and hcp Co above bcc.", "The gap in r²SCAN is typically 20 to 30% too narrow, by our tests."], "caution": "Some of these results are doubtful; see the notes after them.", "structure": {"cell": {"a": 8.625, "b": 6.577, "c": 8.49}, "sites": [["Cs", "4c", 0.1231, 0.25, 0.0803], ["N", "4c", 0.5029, 0.25, 1.0007], ["H", "8d", 0.0073, 0.1249, 0.4286], ["S", "4c", 0.1441, 0.25, 0.6334], ["O", "4c", 0.2943, 0.25, 0.5538], ["O", "8d", 0.1169, 0.0636, 0.7233]], "relaxed_in": "r²SCAN", "starting_structure": "a calculated one from the Materials Project"}, "values": {"bulk_modulus_GPa": null, "shear_modulus_GPa": null, "young_modulus_GPa": null, "poisson_ratio": null, "elastically_stable": null, "elastic_constants_GPa": null, "density_g_per_cm3": 3.16}, "ground_state": {"method": "r²SCAN", "program": "dft", "energy_above_hull_meV_per_atom": 86, "magnetic_order": "none"}, "notes_on_the_results": {"notes": ["A strain of about 1% moves atoms by up to 0.19 Å, too far for the stresses to be taken as linear in it, so there are no reliable elastic constants. The crystal is very soft along that motion, or unstable. Atoms of the site H move furthest, one of them roughly along [110], under the strain ε₃ = +1%, ε₆ = −1.5% (x along a and y in the plane of a and b).", "A linear fit to the stresses all the same gives, in GPa, C₁₁ = 35.0, C₁₂ = 10.3, C₁₃ = 10.1, C₂₂ = 31.2, C₂₃ = 15.3, C₃₃ = 24.5, C₄₄ = 4.3, C₅₅ = 2.9, C₆₆ = −3.2 (atoms relaxed under strains of about 1%, x along a and y in the plane of a and b). By those the crystal would be mechanically unstable, but such a fit can't show that it is. These numbers may be far off, and don't count as results.", "The remaining notes are on the crystal's structure and ground state.", "Another structure of this formula, a measured one (COD 8101552) in space group P2_1/c, lies 26 meV per atom below the crystal."]}, "run_times": {"this_property": ["r²SCAN relaxation in a fixed cell for the elastic constants, 6 runs (32 atoms, 54 k-points): from 35 s (8 steps) to 49 s (11 steps) on 16 vCPUs (AMD EPYC), summing to 4.1 min."]}}